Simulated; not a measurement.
{"formula": "Pd2S3", "space_group": "Cmcm", "property": "band gap", "method": {"name": "HSE06, without phonons or spin–orbit coupling, but for the values that name the coupling", "program": "dft", "known_error": "In our tests on nine compounds of Pd, Pt or Ir without moments, none an oxide, fluoride or chloride, HSE06 missed the measured gap by 0.3 eV on average, either way."}, "notes": ["Coordinates of k are in the reciprocal axes of the conventional cell."], "structure": {"cell": {"a": 5.87, "b": 11.967, "c": 5.685}, "sites": [["Pd", "8d", 0.25, 0.25, 0], ["S", "4c", 0, 0.1435, 0.25], ["S", "8g", 0.1769, 0.4004, 0.25]], "relaxed_in": "r²SCAN+rVV10", "starting_structure": "a calculated one from the Open Quantum Materials Database"}, "values": {"band_gap_eV": 1.11, "gap_type": "direct", "valence_top_at": "zone-boundary point k = (0, 1, 0)", "conduction_bottom_at": "zone-boundary point k = (0, 1, 0)", "least_direct_gap_eV": 1.11, "band_gap_with_spin_orbit_eV": 1.08}, "ground_state": {"method": "r²SCAN+rVV10", "program": "dft", "energy_above_hull_meV_per_atom": 74, "band_gap_eV": 0.36, "magnetic_order": "none"}, "notes_on_the_results": {"notes": ["The gap with spin–orbit coupling is HSE06's, less the 0.03 eV that the coupling takes from the gap in r²SCAN on this structure."]}, "run_times": {"this_property": ["HSE06 single point with band energies (10 atoms, 90 k-points, bands at 7 k-points): 37 s on 16 vCPUs (AMD EPYC).", "r²SCAN single point, 2 runs (10 atoms): 8 s (48 k-points) and 13 s (200 k-points) on 4 vCPUs (AMD EPYC).", "r²SCAN single point with band energies (10 atoms, 128 k-points, bands at 128 k-points): 9 s on 16 vCPUs (AMD EPYC).", "r²SCAN single point with band energies, 2 runs (10 atoms, 128 k-points): 9 s (bands at 10 k-points) and 9 s (bands at 17 k-points) on 4 vCPUs (AMD EPYC).", "r²SCAN+SOC single point with band energies (10 atoms, 96 k-points, with a search for the band edges over many further k-points): 12 s on 16 vCPUs (AMD EPYC).", "Together these used 18 vCPU-minutes.", "Of these, the runs added for a study of the band edges with spin–orbit coupling (methods run: r²SCAN, r²SCAN+SOC) used 8.2 vCPU-minutes.", "A calculation may also rest on runs that weren't added for it."]}}